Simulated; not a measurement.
{"formula": "Si3N4", "space_group": "P6_3/m", "property": "a dopant's or impurity's charge states, levels and formation energy", "of": {"defect": "interstitial Ar"}, "series": ["Guests between the atoms in Si3N4 (P6_3/m)", "Ar between the atoms in different crystals"], "results": {"r²SCAN": {"method": {"name": "r²SCAN supercell at one k-point, searched from several starting structures in PBEsol, corrected for its size, and set against HSE06's band edges, with the energies of the states that are stable or nearly so from a larger supercell of 168 atoms", "program": "VASP 6.6.1 for the supercells and the alignment of the band edges, and our DFT code for the host's permittivities, gap in HSE06 and competing phases, with our own scripts for the search, the relaxations and the size correction", "known_error": "As it's run here, against 10 measured levels of interstitials (all in Si or Ge), this method was 0.08 eV off on average, or 7% of the gap (18% at worst), where guessing mid-gap is 27% off. Any that it didn't find in the gap (2) count as at its edge. That passed our mark. The tests of the method as it's run here weren't blind: the calculation, and our rules for which values count, were refined after results on those cases had been seen, though nothing was fitted to them. Formation energies were checked only for 8 interstitial 3d metals in Si, and were 0.43 eV (16%) from measured ones on average, and mostly too low.", "formation_energies": "They are VASP's, all shifted by under 0.01 eV, which is our DFT code's difference from it on single points at a charge of 0, each with its own elements. That is because VASP's PAW files here are lighter."}, "values": {"host_band_gap_in_HSE06_eV": 5.77, "stable_charges": [0], "transition_levels": [], "formation_energy_with_fermi_level_at_valence_band_top_eV": {"0": 3.5}, "formation_energy_with_fermi_level_in_mid_gap_eV": 3.5, "growth_for_these_energies": {"favours_the_defect": "most", "chemical_potentials_from_elements_at_0_K_eV": {"Ar": 0.0}, "in_equilibrium_with": ["elemental Ar"]}}, "bader_charges": {"method": "Bader's partition of r²SCAN's density in our DFT code, on VASP's structures and spins, in units of e. They are usually much smaller than formal charges.", "by_the_cell's_charge": {"0": {"guest": -0.07, "nearest_neighbours": [{"element": "Si", "count": 6, "mean_charge": 3.21, "in_the_perfect_crystal": 3.22}, {"element": "N", "count": 9, "mean_charge": -2.4, "in_the_perfect_crystal": -2.41}]}}}, "second_code": {"method": "Our DFT code repeated the stable states in r²SCAN as single points on VASP's structures and spins, with its own PAW files and its own energies of the elements. It then searched each for a lower electronic state, with the spin free and the atoms held. The structures, the band edges, any change in a larger supercell and any hydrogen-like estimate are taken from the first calculation, so those aren't checked.", "formation_energy_from_the_elements_in_mid_gap": {"VASP_eV": 3.5, "dft_eV": 3.5, "difference_as_percent": -0.1}, "search_by_charge": {"0": "It found no state more than 0.05 eV lower."}}}, "HSE06": {"method": {"name": "HSE06 supercell at one k-point, with the atoms relaxed from where r²SCAN left them after a search in PBEsol, and corrected for its size, with r²SCAN's changes of energy in a larger supercell of 168 atoms", "program": "Our DFT code, after the semilocal runs in VASP 6.6.1, with our own scripts for the search, the relaxations and the size correction", "known_error": "As it's run here, against 9 measured levels of interstitials (all in Si or Ge), this method was 0.13 eV off on average, or 12% of the gap (28% at worst), where guessing mid-gap is 26% off. Any that it didn't find in the gap (2) count as at its edge. That missed our pass mark, since it lacked over a fifth of the levels. It gave no value for 1 more. The tests of the method as it's run here weren't blind: the calculation, and our rules for which values count, were refined after results on those cases had been seen, though nothing was fitted to them."}, "values": {"host_band_gap_eV": 5.77, "stable_charges": [0], "transition_levels": []}}, "DD-RSH-CAM": {"method": {"name": "DD-RSH-CAM supercell at one k-point, with the atoms relaxed from where r²SCAN left them after a search in PBEsol, and corrected for its size, with r²SCAN's changes of energy in a larger supercell of 168 atoms", "program": "Our DFT code, after the semilocal runs in VASP 6.6.1, with our own scripts for the search, the relaxations and the size correction", "known_error": "As it's run here, against 9 measured levels of interstitials (all in Si or Ge), this method was 0.23 eV off on average, or 20% of the gap (54% at worst), and mostly too high, where guessing mid-gap is 26% off. Any that it didn't find in the gap (2) count as at its edge. That missed our pass mark, since it lacked over a fifth of the levels. It gave no value for 1 more. The tests of the method as it's run here weren't blind: the calculation, and our rules for which values count, were refined after results on those cases had been seen, though nothing was fitted to them."}, "values": {"host_band_gap_eV": 6.87, "stable_charges": [0], "transition_levels": []}}}, "agreement": "The functionals r²SCAN, HSE06 and DD-RSH-CAM agree that this defect stays neutral, with no donor or acceptor level. These results aren't independent: the hybrids start from r²SCAN's structures and spins, or from each other's, and try no other charge, and r²SCAN takes HSE06's band edges.", "formation_energy_from_the_elements_in_mid_gap": {"about": "The guest comes from its element at 0 K, and any atom that it replaces returns to its own, so no compound limits their chemical potentials. The Fermi level is in the middle of HSE06's gap, and each method has its own lowest charge there. The elements have r²SCAN's structures and magnetic orders in each method, but for weak moments and moves worth under 0.05 eV, and any change that r²SCAN found in a larger supercell is added in each. Unless it's noted otherwise, the r²SCAN and rev-vdW-DF2 values are VASP's, shifted by our DFT code's difference from it on single points in r²SCAN. The HSE06 value comes from the same code and supercells as its levels, with no dispersion forces. The rev-vdW-DF2 value comes from single points in VASP on r²SCAN's structures and spins, at each charge within 0.5 eV of the lowest in r²SCAN. HSE06's and rev-vdW-DF2's formation energies haven't been checked against measurements.", "r²SCAN": {"program": "VASP, shifted towards our DFT code", "charge": 0, "energy_eV": 3.5}, "HSE06": {"program": "our DFT code", "charge": 0, "energy_eV": 3.66, "by_charge_with_fermi_level_at_valence_band_top_eV": {"0": 3.66}}, "rev-vdW-DF2": {"program": "VASP, shifted towards our DFT code", "charge": 0, "energy_eV": 3.04}, "agreement": {"on_the_sign": "they agree", "spread_eV": 0.62, "spread_as_percent_of_the_mean_size": 18}}, "explaining_quantities": {"about": "These are for the first supercell, and the charges that came out stable, except those whose energy is only an estimate. Each functional relaxes from the last one's structure, and stops once it's predicted to gain under 8 meV more (16 in r²SCAN, after its first step), so distances may be a few hundredths of an Å off its own minimum, or still the last one's. One k-point can split bonds that should be equal, by as much as 6% for a soft centre in a narrow gap, and so a splitting of that size doesn't show a real distortion. A guest's move off its site may be false too. Orbitals are Kohn–Sham ones at the supercell's one k-point, which misses the band edges, and count from that functional's own valence-band top with no correction for the cell's charge, so they aren't transition levels. The nearest atoms needn't all be bonded.", "host_band_edges_on_r²SCAN's_structure_with_the_mean_potentials_aligned": {"r²SCAN": {"valence_band_top_eV": 0.0, "conduction_band_bottom_eV": 4.98}, "HSE06": {"valence_band_top_eV": -0.69, "conduction_band_bottom_eV": 5.08}}, "host_static_permittivity_in_r²SCAN_principal_values": [7.8, 7.8, 7.8], "r²SCAN": {"moments_and_shares": "within VASP's atomic spheres", "by_charge": {"0": {"no_atom_moved_in_this_functional": true, "nearest_atoms_Å": {"N": [2.63, 2.63, 2.63, 2.66, 2.66, 2.66], "Si": [2.81, 2.81, 2.81, 2.86, 2.86, 2.86]}, "largest_move_of_a_host_atom_Å": 0.15, "the_cell's_moment_μB": 0, "highest_filled_orbital": {"eV": -0.27, "percent_on_the_guest": 0}, "lowest_empty_orbital": {"eV": 5.23, "percent_on_the_guest": 0}}}}, "HSE06": {"moments_and_shares": "Hirshfeld's and Voronoi's, in our DFT code", "by_charge": {"0": {"no_atom_moved_in_this_functional": true, "nearest_atoms_Å": {"N": [2.63, 2.63, 2.63, 2.66, 2.66, 2.66], "Si": [2.81, 2.81, 2.81, 2.86, 2.86, 2.86]}, "largest_move_of_a_host_atom_Å": 0.15, "the_cell's_moment_μB": 0, "highest_filled_orbital": {"eV": -0.3, "percent_on_the_guest": 0}, "lowest_empty_orbital": {"eV": 6.03, "percent_on_the_guest": 1}}}}, "DD-RSH-CAM": {"moments_and_shares": "Hirshfeld's and Voronoi's, in our DFT code", "by_charge": {"0": {"nearest_atoms_Å": {"N": [2.62, 2.62, 2.62, 2.65, 2.65, 2.65], "Si": [2.81, 2.81, 2.81, 2.86, 2.86, 2.86]}, "largest_move_of_a_host_atom_Å": 0.14, "the_cell's_moment_μB": 0, "highest_filled_orbital": {"eV": -0.32, "percent_on_the_guest": 0}, "lowest_empty_orbital": {"eV": 7.15, "percent_on_the_guest": 1}}}}}, "structure": {"host": {"relaxed_in": "r²SCAN", "relaxed_by": "our DFT code", "cell": {"a": 7.606, "c": 2.906}, "sites": [["Si", "6h", 0.1754, 0.406, 0.25], ["N", "2c", "1/3", "2/3", 0.25], ["N", "6h", 0.3303, 0.2991, 0.25]], "starting_structure": "a measured one from the Crystallography Open Database"}, "defect_in_r²SCAN": {"supercell_vectors_Å": [[3.803, -6.587, 5.812], [-7.606, 0.0, 5.812], [-3.803, -6.587, -5.812]], "the_16_nearest_atoms_from_the_guest_by_charge_Å": {"0": [["N", 1.43, 2.11, 0.63], ["N", 1.11, -2.3, 0.63], ["N", -2.54, 0.19, 0.63], ["N", -1.42, -2.09, -0.81], ["N", -1.1, 2.28, -0.81], ["N", 2.52, -0.19, -0.81], ["Si", -0.22, 2.73, 0.63], ["Si", 2.47, -1.18, 0.63], ["Si", -2.26, -1.55, 0.63], ["Si", -2.47, 1.17, -0.81], ["Si", 2.25, 1.55, -0.81], ["Si", 0.22, -2.73, -0.81], ["N", -1.36, -1.97, 2.06], ["N", -1.02, 2.16, 2.06], ["N", 2.38, -0.19, 2.06], ["N", 1.36, 1.96, -2.24]]}}}, "notes": {"on all the methods": ["Charges from +2 to −2 were calculated, in a supercell of 84 atoms whose images lie 9.6 Å apart. There, at one mean-value k-point, away from Γ, VASP relaxed 29 defect structures with PBEsol, and then, with r²SCAN, the best at each charge that the defect held. A relaxation stops, often at its first step in the second functional, once it is predicted to gain under 4 meV more in the first or 8 meV in the second (16 after its first step), and that gain is counted. One that runs out of steps may have up to 50 meV left. The size correction (after Kumagai and Oba) uses a static permittivity of 7.7 to 7.8 by axis. Of the structures in PBEsol, 12 began from random places, at a charge of 0. Where PBEsol left other forms near the best there, the lowest few were relaxed in r²SCAN too. Last, four in PBEsol began from the best structure of a nearby charge. That stage found no clearly lower state that is counted. Since the first supercell's size can decide between close structures, one more of them, at a charge of 0, was relaxed in r²SCAN in a larger one too. No clearly lower state came of that.", "Only its likeliest places and some random ones were calculated, so a lower one may have been missed.", "A guest that takes a host atom's site, and leaves that atom between the others, can count as this defect too, but the search often misses such forms. The values aren't compared with those of the two as separate defects, which may cost less.", "Only the nearest neighbours are listed, so longer bonds may be left out.", "Every value leaves out spin–orbit coupling, which in r²SCAN hardly changes the host's gap.", "The host was relaxed with its symmetry kept. On a coarser k-mesh that both codes took, VASP's gap with the supercell's PAW files differs from our DFT code's in HSE06 by −0.003 eV (−0.1%), and in DD-RSH-CAM by +0.005 eV (+0.1%).", "DD-RSH-CAM's share of exact exchange comes from the electronic permittivity in r²SCAN, and wasn't made self-consistent. Fitted to the screening in the random-phase approximation on r²SCAN's bands, its inverse range is 1.46 Å⁻¹.", "The search can still miss a lower structure. In 91 settled defects of a random sample, twelve further random starting structures at each charge that they held lowered the least energy at some Fermi level by over 0.1 eV in 11, in r²SCAN's first supercell. The median of those falls was 0.4 eV (17% of the gap), and the largest 1.9 eV. Counting unstable charges too, 27 of 424 states fell by over 0.1 eV. This record's values include no such further random structures.", "To scale any error here, 0.1 eV is 1.7% of this crystal's gap in HSE06. The tests and other runs of ours that the methods' notes cite mostly used earlier builds of the programs."], "on r²SCAN": ["Aligned by the mean electrostatic potential, HSE06's valence-band top lies 0.69 eV below r²SCAN's, and its conduction-band bottom 0.10 eV above r²SCAN's, whose gap is 4.98 eV with the supercell's settings. Unless it is said below, a deep level stays put while those edges move, so its depth changes by that edge's shift.", "With r²SCAN, VASP also relaxed the states that are stable or nearly so in a larger supercell, of 168 atoms whose images lie 13.2 Å apart, and corrected them likewise. That changed their energies by +0.01 eV at 0. The results include those changes, while the structures are the first cell's. Any other charge takes the change of the nearest one that was repeated. Counting from the valence-band top, the first cell alone gave no level in the gap.", "The defect is neutral at every Fermi level, with no level in the gap.", "At a charge of 0, it has 9 N at 2.63 to 3.16 Å and 6 Si at 2.81 to 2.86 Å.", "With the Fermi level at the valence-band top, the formation energy is 8.96 eV at a charge of +2, 10.93 eV at +1, 17.01 eV at −1 and 21.85 eV at −2. By these runs those charges are never stable, and in a larger cell the defect may not keep them.", "HSE06 often makes so wide a gap too narrow, by a few tenths of an eV or, in the widest, by over 2 eV, so levels may lie further from one edge or both than is given, and one just inside the true gap may be missed. The edges' error also passes into the formation energies of charged states, and of those with a shallow or localised carrier.", "The chemical potentials rest on energies at 0 K in r²SCAN, by our DFT code, of the elements, the host and any competing phases, each relaxed within its symmetry and searched for lower magnetic states in small cells. Those phases were picked from lists of known and predicted crystals by earlier calculations and learned potentials' estimates, so one may have been missed. Unmeasured cells that seem to be only the host with a little of the guest weren't counted."], "on HSE06": ["Our DFT code then relaxed the perfect cell and five of the defect's structures in HSE06, on the same lattice. The perfect cell's atoms hardly moved. The valence-band top and the gap of 5.77 eV are HSE06's by our DFT code for the crystal's own cell, whose atoms were relaxed likewise, but on a k-mesh and with its symmetry kept. That hardly changed the gap.", "At each structure's end our DFT code searched for a lower electronic state, with the net spin free. The atoms were held in that search, so it can miss a state that is lower only once they have moved. For the states that count it found none more than 0.03 eV lower.", "With r²SCAN, VASP also relaxed the states that are stable or nearly so in a larger supercell, of 168 atoms whose images lie 13.2 Å apart, and corrected them likewise. That changed their energies by +0.01 eV at 0. HSE06 wasn't run in that cell, and its energies at those charges are given the same changes. Any other charge takes the change of the nearest one that was repeated.", "The defect is neutral at every Fermi level, with no level found in the gap. No positive state was found to be stable in the gap. No negative state was found to be stable in the gap.", "Counting from the valence-band top, the study from r²SCAN's energies, in the same gap, has no level in the gap.", "At a charge of 0, it has 9 N at 2.63 to 3.16 Å and 6 Si at 2.81 to 2.86 Å.", "The defect's own relaxation in HSE06 gained 0.02 eV at +2, 0.02 eV at +1, 0.00 eV at 0, 0.01 eV at −1 and 0.02 eV at −2.", "HSE06 often makes so wide a gap too narrow, by a few tenths of an eV or, in the widest, by over 2 eV, so levels may lie further from one edge or both than is given, and one just inside the true gap may be missed."], "on DD-RSH-CAM": ["Our DFT code then relaxed the perfect cell and five of the defect's structures in DD-RSH-CAM, on the same lattice. The perfect cell's atoms moved by up to 0.01 Å, which gained 0.00 eV, and the defect's structures were given the same moves beforehand. The valence-band top and the gap of 6.87 eV are DD-RSH-CAM's by our DFT code for the crystal's own cell, whose atoms were relaxed likewise, but on a k-mesh and with its symmetry kept. That hardly changed the gap. DD-RSH-CAM's share of exact exchange falls from 100% at short range to 25% at long range, which is the inverse of the crystal's electronic permittivity, and is half way between at 0.3 Å.", "At each structure's end our DFT code searched for a lower electronic state, with the net spin free. The atoms were held in that search, so it can miss a state that is lower only once they have moved. For the states that count it found none more than 0.03 eV lower.", "With r²SCAN, VASP also relaxed the states that are stable or nearly so in a larger supercell, of 168 atoms whose images lie 13.2 Å apart, and corrected them likewise. That changed their energies by +0.01 eV at 0. DD-RSH-CAM wasn't run in that cell, and its energies at those charges are given the same changes. Any other charge takes the change of the nearest one that was repeated.", "The defect is neutral at every Fermi level, with no level found in the gap. No positive state was found to be stable in the gap. No negative state was found to be stable in the gap.", "Counting from the valence-band top, the study from r²SCAN's energies, in HSE06's gap of 5.8 eV, has no level in the gap.", "At a charge of 0, it has 9 N at 2.62 to 3.15 Å and 6 Si at 2.81 to 2.86 Å.", "The defect's own relaxation in DD-RSH-CAM gained 0.03 eV at +2, 0.03 eV at +1, 0.00 eV at 0, 0.03 eV at −1 and 0.05 eV at −2."]}, "run_times": ["HSE06 single point, with a search for lower states, in our DFT code (84 atoms): 217 s on 8 vCPUs (AMD EPYC).", "HSE06 relaxation, with a search for lower states, in our DFT code (84 atoms): 79 s on 8 vCPUs (AMD EPYC).", "HSE06 band edges of the host in our DFT code (14 atoms): 9 s on 16 vCPUs (AMD EPYC).", "HSE06 relaxation of the host's own cell in our DFT code (14 atoms): 15 s on 8 vCPUs (AMD EPYC).", "HSE06 band edges of the host in our DFT code (14 atoms): 36 s on 8 vCPUs (Intel Xeon).", "HSE06 relaxation, with a search for lower states, in our DFT code, 4 runs (85 atoms): 15 to 21 s each on one H200.", "HSE06 relaxation, with a search for lower states, in our DFT code (85 atoms): 17 s on one H100.", "DD-RSH-CAM single point, with a search for lower states, in our DFT code (84 atoms): 264 s on 8 vCPUs (AMD EPYC).", "DD-RSH-CAM relaxation, with a search for lower states, in our DFT code (84 atoms): 142 s on 8 vCPUs (AMD EPYC).", "DD-RSH-CAM band edges of the host in our DFT code (14 atoms): 12 s on 16 vCPUs (AMD EPYC).", "DD-RSH-CAM relaxation of the host's own cell in our DFT code (14 atoms): 55 s on 8 vCPUs (Intel Xeon).", "DD-RSH-CAM band edges of the host in our DFT code (14 atoms): 49 s on 8 vCPUs (Intel Xeon).", "DD-RSH-CAM relaxation, with a search for lower states, in our DFT code, 3 runs (85 atoms): 19 to 42 s each on one H200.", "DD-RSH-CAM relaxation, with a search for lower states, in our DFT code, 2 runs (85 atoms): 21 to 28 s each on one H100.", "HSE06 single point of a reference in our DFT code (1 atoms): 11 s on 8 vCPUs (AMD EPYC).", "r²SCAN single point, with a search for lower states, in our DFT code, 2 runs (84 to 85 atoms): 31 to 51 s each on 8 vCPUs (AMD EPYC).", "r²SCAN single point of a reference in our DFT code (1 atoms): 6 s on 8 vCPUs (AMD EPYC)."]}